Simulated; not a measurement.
{"formula": "AuRu(SO4)2", "space_group": "P-1", "property": "relaxed structure and formation energy", "method": {"name": "r²SCAN", "program": "dft", "known_error": "On oxides and halides in our tests, it missed measured formation enthalpies by 0.07 eV per atom and volumes by 1% on average. Its competing phases and elements may have used one too. Put on one zero, their energies agreed within 0.13 meV per atom in nine of ten, but about one magnetic run in fifty ended in another state."}, "notes": ["A learned potential took the relaxation's first steps, and DFT finished it. No distortion of lower symmetry was looked for, except any that an order of spins or orbitals brings, so the crystal may be unstable against one.", "The values with spin–orbit coupling rest on a further run, with no atom moved and the spins started along c. All the others leave it out.", "The hull is built from a list of measured and predicted phases of these elements, in the same method. Most of those were relaxed by a learned potential and then loosely by DFT, which in a few left the potential's cell as it was.", "In our tests the cohesive energies of 22 transition metals missed by 0.4 eV per atom on average, and a compound carries its elements' errors in proportion.", "A label such as O1 counts that element's sites, in the structure's order.", "Our list of phases has no other structure of this formula, so none was compared.", "Its gap is called direct or indirect in the zone of the magnetic cell, which is twice as large as the crystal's primitive cell and folds its bands.", "The magnetic orders were compared without spin–orbit coupling, which is strong on Ru, and can change which is lowest.", "r²SCAN can choose the wrong magnetic order, or give one to a crystal that really has none."], "caution": "Some of these results are doubtful; see the notes after them.", "values": {"formation_energy_eV_per_atom": -1.049, "energy_above_hull_meV_per_atom": 33, "cohesive_energy_eV_per_atom": 4.25, "band_gap_eV": 0.76, "gap_is_direct": true, "least_direct_gap_eV": 0.76, "density_g_per_cm3": 4.92, "volume_Å3_per_atom": 13.79, "magnetic_order": "antiferromagnetic", "kind_of_order_is_decided_in_this_method": true, "net_moment_μB_per_formula_unit": 0.0, "formation_energy_with_spin_orbit_eV_per_atom": -1.044, "band_gap_with_spin_orbit_eV": 0.75, "dimensions_of_bonding": 3, "is_polar": false, "nearest_neighbours_Å": {"S–O": 1.46, "Ru–O": 2.03, "Au–O": 2.04}, "neighbours": {"Au": "2 O at 2.04 Å (180° apart)", "Ru": "6 O (4 at 2.03 and 2 at 2.07 Å) [RuO₆ octahedron]", "S": "4 O (1 at 1.46, 1 at 1.48 and 2 at 1.50 Å)", "O1, O2 and O3": "1 S at 1.46 to 1.50 Å and 1 Ru at 2.03 to 2.07 Å (S–O–Ru 131 to 141°)", "O4": "1 S at 1.48 Å and 1 Au at 2.04 Å (S–O–Au 125°)"}, "lowest_mixture_of_other_formulas": [{"formula": "RuO(SO4)", "space_group": "C2/c", "share_of_atoms": 0.583, "formation_energy_eV_per_atom": -1.216, "structure_is_from": "our own calculations"}, {"formula": "SO3", "space_group": "P2_1/c", "share_of_atoms": 0.333, "formation_energy_eV_per_atom": -1.117, "structure_is_from": "the Materials Project"}, {"formula": "Au", "share_of_atoms": 0.083}], "energy_above_that_mixture_meV_per_atom": 33}, "structure": {"cell": {"a": 4.834, "b": 4.847, "c": 7.838, "alpha": 89.29, "beta": 83.95, "gamma": 65.1}, "sites": [["Au", "1a", 0, 0, 0], ["Ru", "1g", 0, 0.5, 0.5], ["S", "2i", 0.4021, 0.8512, 0.3053], ["O", "2i", 0.2562, 0.748, 0.4498], ["O", "2i", 0.2586, 0.2806, 0.6883], ["O", "2i", 0.287, 0.1898, 0.3173], ["O", "2i", 0.3605, 0.7591, 0.1345]], "relaxed_in": "r²SCAN", "before_relaxation": {"source": "a calculated one from the Alexandria database", "space_group": "C2/m", "cell": {"a": 8.468, "b": 5.25, "c": 8.286, "beta": 101.18}, "sites": [["Au", "2a", 0, 0, 0], ["Ru", "2c", 0, 0, 0.5], ["S", "4i", 0.3211, 0, 0.3062], ["O", "4i", 0.2254, 0, 0.437], ["O", "4i", 0.232, 0, 0.1343], ["O", "8j", 0.0709, 0.2695, 0.6776]]}}, "notes_on_the_results": {"notes": ["The crystal's relaxation began in space group C2/m with 12 atoms in the primitive cell, and didn't keep that symmetry.", "Through its 6 O, Ru shares corners with 6 S. Through its 4 O, S shares corners with 3 Ru. That count leaves out Au.", "The formation energy is relative to fcc Au, hcp Ru, orthorhombic S₈ and O₂ molecules.", "Without a U, the gap in r²SCAN of a compound with moments on an open d shell can be several times too narrow."]}, "run_times": {"relaxation_and_ground_state": ["The learned potential PET-MAD, first guess at the structure, which DFT may not use (12 atoms): 22 s on 4 vCPUs (AMD EPYC).", "r²SCAN single point, 5 runs (12 atoms): from 8 s (108 k-points, light settings) to 17 s (128 k-points, spin-polarised, light settings) on 4 vCPUs (AMD EPYC), summing to 67 s.", "r²SCAN single point, 25 runs (spin-polarised): from 7 s (12 atoms, 196 k-points, light settings) to 34 s (24 atoms, 120 k-points) on 16 vCPUs (AMD EPYC), summing to 6.3 min.", "r²SCAN relaxation, 8 runs (spin-polarised): from 15 s (12 atoms, 108 k-points, 8 steps) to 2.3 min (24 atoms, 54 k-points, 25 steps) on 16 vCPUs (AMD EPYC), summing to 6.2 min.", "r²SCAN single point with band energies, 4 runs (24 atoms, spin-polarised): from 18 s (40 k-points, bands at 14 k-points) to 61 s (120 k-points, bands at 215 k-points) on 16 vCPUs (AMD EPYC), summing to 2.4 min.", "r²SCAN+SOC single point with band energies (24 atoms, 40 k-points, bands at 14 k-points): 3.1 min on 16 vCPUs (AMD EPYC).", "Together these used 4.9 vCPU-hours."]}}